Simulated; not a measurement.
{"formula": "ScRu5Ga4", "space_group": "P4/mmm", "property": "magnetic moments under pressure", "method": {"name": "r²SCAN, from cells of slightly less and more volume with the shape and atoms relaxed, at 0 K", "program": "dft", "known_error": "In our tests of r²SCAN on three strongly magnetic metals, the net moment's fall with pressure was within 12% of the measured one in two of them, but three times too small in YFe₂, and in 29 crystals whose d ln m/d ln V was 1 or more, another meta-GGA found no magnetic order in half, and typically differed by a factor of two in the rest."}, "caution": "The crystal's structure or ground state is in some doubt; see the notes after the results.", "values": {"log_moment_slope_with_log_volume": 24.1, "hydrostatic_bulk_modulus_GPa": 202}, "structure": {"cell": {"a": 3.059, "c": 15.034}, "sites": [["Sc", "1a", 0, 0, 0], ["Ru", "1d", 0.5, 0.5, 0.5], ["Ru", "2h", 0.5, 0.5, 0.1117], ["Ru", "2h", 0.5, 0.5, 0.3046], ["Ga", "2g", 0, 0, 0.2051], ["Ga", "2g", 0, 0, 0.4018]], "relaxed_in": "r²SCAN", "starting_structure": "a calculated one from the Alexandria database"}, "ground_state": {"method": "r²SCAN", "program": "dft", "energy_above_hull_meV_per_atom": 70, "magnetic_order": "ferromagnetic", "kind_of_order_is_decided_in_this_method": false}, "notes_on_the_results": {"notes": ["With 2% less and more volume (steps of 0.02 in ln V), and the shape and atoms relaxed, in the same magnetic order, the pressure changes by +4.23 and −3.84 GPa, which is a bulk modulus of 202 GPa. Each 1% of volume changes a by 0.34% and c by 0.33%.", "The integral of the spin density's size, which is 0.07 μB per atom, changes by −47.77% when squeezed and by +48.59% when stretched, so d ln m/d ln V is 24.09. The net moment changes by −0.267 and +0.267 μB per formula unit.", "The remaining notes are on the crystal's structure and ground state.", "The magnetic order is undecided, since the lowest states are too close to rank with confidence. DFT often gives a metal weak moments that the real one lacks, so this one's may not be real."]}, "run_times": {"this_property": ["r²SCAN relaxation in a fixed cell, 5 runs (10 atoms, 676 k-points, spin-polarised): from 14 s (1 step) to 65 s (3 steps) on 16 vCPUs, summing to 2.7 min."]}}